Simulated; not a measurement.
{"formula": "Rb3Cu8Se6", "space_group": "C2/m", "property": "electric field gradients and quadrupole couplings", "method": {"name": "r²SCAN", "program": "dft", "known_error": "In our tests on 74 crystals, 83 quadrupole couplings of various elements lay typically 10% from the measured ones, and within 25% four times in five, though small ones can be far off."}, "notes": ["The gradients are for atoms at rest. Vzz is the tensor's principal value of largest size. A coupling is the size of eQVzz/h, for the isotope's tabulated quadrupole moment Q (Stone, IAEA, INDC(NDS)-0833, 2021). A site's number counts its element's sites in the structure's order."], "caution": "Some of these results are doubtful; see the notes after them.", "values": {"sites": {"Rb1": {"Vzz_1e21_V_per_m2": -2.7, "asymmetry": 0.05, "isotope": "87Rb", "quadrupole_coupling_size_MHz": 8.72, "highest_NQR_line_MHz": 4.36}, "Rb2": {"Vzz_1e21_V_per_m2": -3.39, "asymmetry": 0.08, "isotope": "87Rb", "quadrupole_coupling_size_MHz": 11.0, "highest_NQR_line_MHz": 5.48}, "Cu1": {"Vzz_1e21_V_per_m2": 4.93, "asymmetry": 0.43, "Vzz_axis": "towards a neighbouring Cu", "isotope": "63Cu", "quadrupole_coupling_size_MHz": 26.2, "highest_NQR_line_MHz": 13.5}, "Cu2": {"Vzz_1e21_V_per_m2": 1.91, "asymmetry": 0.65, "Vzz_axis": "at 54° to its shortest bond (to Se)", "isotope": "63Cu", "quadrupole_coupling_size_MHz": 10.2, "highest_NQR_line_MHz": 5.44}, "Cu3": {"Vzz_1e21_V_per_m2": -3.29, "asymmetry": 0.21, "Vzz_axis": "at 28° to its shortest bond (to Se)", "isotope": "63Cu", "quadrupole_coupling_size_MHz": 17.5, "highest_NQR_line_MHz": 8.82}, "Cu4": {"Vzz_1e21_V_per_m2": 3.59, "asymmetry": 0.65, "Vzz_axis": "at 83° to its shortest bond (to Se)", "isotope": "63Cu", "quadrupole_coupling_size_MHz": 19.1, "highest_NQR_line_MHz": 10.2}, "Se1": {"Vzz_1e21_V_per_m2": -3.98, "asymmetry": 0.21}, "Se2": {"Vzz_1e21_V_per_m2": -6.31, "asymmetry": 0.2}, "Se3": {"Vzz_1e21_V_per_m2": 6.04, "asymmetry": 0.78}}}, "structure": {"cell": {"a": 18.469, "b": 3.989, "c": 10.248, "beta": 106.89}, "sites": [["Rb", "2a", 0, 0, 0], ["Rb", "4i", 0.1903, 0, 0.303], ["Cu", "4i", 0.0181, 0, 0.6357], ["Cu", "4i", 0.1975, 0, 0.9109], ["Cu", "4i", 0.3954, 0, 0.2177], ["Cu", "4i", 0.4232, 0, 0.4677], ["Se", "4i", 0.1531, 0, 0.6501], ["Se", "4i", 0.3383, 0, 0.9795], ["Se", "4i", 0.4642, 0, 0.7082]], "relaxed_in": "r²SCAN", "starting_structure": "a measured one from the Crystallography Open Database"}, "ground_state": {"method": "r²SCAN", "program": "dft", "energy_above_hull_meV_per_atom": 17, "magnetic_order": "none"}, "notes_on_the_results": {"notes": ["At Cu2, a coarser mesh of k-points changes the gradient by 10%.", "By Löwdin's projections, Cu1's d orbitals hold 9.82 electrons, and dxy + dx²−y² − (dxz + dyz)/2 − dz² is −0.03, with z along the axis of Vzz; Cu3's d orbitals hold 9.83 electrons, and dxy + dx²−y² − (dxz + dyz)/2 − dz² is +0.03, with z along the axis of Vzz; Cu4's d orbitals hold 9.80 electrons, and dxy + dx²−y² − (dxz + dyz)/2 − dz² is −0.04, with z along the axis of Vzz. These counts move charge from anions to cations, so they compare only between sites with like neighbours, and to about 0.03 electron. A positive imbalance makes Vzz more positive, but uneven p orbitals, which aren't counted, often outweigh it.", "At Rb1, Rb2, Se1, Se2 and Se3, a coarser mesh of k-points may change the gradient by up to a quarter, or by 0.04 × 10²¹ V/m² where it is small."]}, "run_times": {"this_property": ["r²SCAN single point with electric field gradients, 2 runs (17 atoms): 35 s (300 k-points) and 55 s (540 k-points) on 16 vCPUs (AMD EPYC).", "r²SCAN single point (17 atoms, 300 k-points): 52 s on 16 vCPUs (AMD EPYC).", "Together these used 38 vCPU-minutes."]}}